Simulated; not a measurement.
{"formula": "AgHg2PaI6", "space_group": "P-3m1", "property": "electric field gradients and quadrupole couplings", "method": {"name": "r²SCAN+rVV10", "program": "dft", "known_error": "These runs use's own PAW data, which differ from the ground state's."}, "notes": ["The gradients are for atoms at rest. Vzz is the tensor's principal value of largest size. A coupling is the size of eQVzz/h, for the isotope's tabulated quadrupole moment Q (Stone, IAEA, INDC(NDS)-0833, 2021).", "Spin–orbit coupling is left out, which can move the gradients at and beside Hg, Pa and I. In our tests it moved some heavy elements' by next to nothing, and Bi's in Bi₂Se₃ by over half.", "We haven't compared a gradient at Hg with measurement, so the known error doesn't cover it.", "The remaining notes are on the crystal's structure and ground state.", "Few compounds of Pa have been made, so a missing competing phase is likelier than usual.", "Where empty 5f levels set the gap, that in r²SCAN+rVV10 can be far narrower than a hybrid functional's, and we haven't tested it against measurement.", "With spin–orbit coupling a gap in r²SCAN+rVV10 is usually too narrow, so it needn't be nearer the real one than the gap without."], "structure": {"cell": {"a": 8.168, "c": 6.945}, "sites": [["Ag", "1a", 0, 0, 0], ["Hg", "2d", "1/3", "2/3", 0.2335], ["Pa", "1b", 0, 0, 0.5], ["I", "6i", 0.1704, 0.8296, 0.7439]], "relaxed_in": "r²SCAN+rVV10", "starting_structure": "a calculated one from the Alexandria database"}, "values": {"sites": {"Ag": {"Vzz_1e21_V_per_m2": 1.68, "asymmetry": 0.0}, "Hg": {"Vzz_1e21_V_per_m2": 1.32, "asymmetry": 0.0, "Vzz_axis": "along c", "isotope": "201Hg", "quadrupole_coupling_size_MHz": 12.4, "highest_NQR_line_MHz": 6.2}, "Pa": {"Vzz_1e21_V_per_m2": -0.72, "asymmetry": 0.0}, "I": {"Vzz_1e21_V_per_m2": -15.6, "asymmetry": 0.77, "isotope": "127I", "quadrupole_coupling_size_MHz": 259, "highest_NQR_line_MHz": 71.2}}}, "ground_state": {"method": "r²SCAN+rVV10", "program": "dft", "energy_above_hull_meV_per_atom": 54, "magnetic_order": "none"}, "run_times": {"this_property": ["r²SCAN+rVV10 single point with electric field gradients (10 atoms, 150 k-points): 19 s on 4 vCPUs (Intel Xeon)."]}}